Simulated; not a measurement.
{"formula": "Ce4Y11S22", "space_group": "C2/m", "property": "a calculation that gave no result", "of": {"calculation": "small strains"}, "method": {"name": "small strains, for the crystal as relaxed in r²SCAN", "program": "The DFT code for the ground state"}, "notes": ["The remaining notes are on the crystal's structure and ground state.", "r²SCAN leaves the 4f electron of trivalent Ce at the Fermi level, which can make an insulator a metal. A partly filled 4f shell has several states in r²SCAN, and a calculation can end in one that is up to 0.1 eV per atom above the lowest.", "r²SCAN can give a metal moments that are too large, or that the real one lacks, and can choose the wrong order."], "caution": "The crystal's structure or ground state is in some doubt; see the notes after the results.", "structure": {"cell": {"a": 39.374, "b": 3.978, "c": 11.402, "beta": 91.72}, "sites": [["Ce", "4i", 0.1049, 0, 0.0101], ["Ce", "4i", 0.3676, 0, 0.3488], ["Y", "2a", 0, 0, 0], ["Y", "4i", 0.0703, 0, 0.3586], ["Y", "4i", 0.2023, 0, 0.9413], ["Y", "4i", 0.2645, 0, 0.3527], ["Y", "4i", 0.3418, 0, 0.6994], ["Y", "4i", 0.4616, 0, 0.2709], ["S", "4i", 0.0078, 0, 0.241], ["S", "4i", 0.0879, 0, 0.7526], ["S", "4i", 0.1355, 0, 0.452], ["S", "4i", 0.1684, 0, 0.1493], ["S", "4i", 0.1884, 0, 0.6905], ["S", "4i", 0.2552, 0, 0.1196], ["S", "4i", 0.2796, 0, 0.5916], ["S", "4i", 0.3507, 0, 0.0929], ["S", "4i", 0.4068, 0, 0.7897], ["S", "4i", 0.4425, 0, 0.4925], ["S", "4i", 0.4531, 0, 0.0311]], "relaxed_in": "r²SCAN", "starting_structure": "a calculated one from the Materials Project"}, "ground_state": {"method": "r²SCAN", "program": "dft", "energy_above_hull_meV_per_atom": 0, "magnetic_order": "antiferromagnetic", "kind_of_order_is_decided_in_this_method": false}, "notes_on_the_results": {"notes": ["It was stopped before it finished.", "The remaining notes are on the crystal's structure and ground state.", "The magnetic order is undecided, since the lowest states are too close to rank with confidence.", "The ground state's Fermi level lies about 0.8 eV above a gap of about 0.9 eV, with 5 electrons between them for every 37 atoms."]}, "run_times": {"this_calculation": ["r²SCAN relaxation in a fixed cell, with its SCF unconverged, 23 runs (74 atoms, 72 k-points, spin-polarised): 1.8 to 5.1 h each on 32 vCPUs (Intel Xeon), summing to 79 h."]}}